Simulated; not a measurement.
{"formula": "Ni3Si", "space_group": "Pm-3m", "property": "orbital make-up of the electronic states", "method": {"name": "r²SCAN, with Löwdin's projections of the states", "program": "our DFT code", "known_error": "In our tests on 61 crystals, our DFT code and VASP agreed within 0.05 eV on a centre and 1 point on a share nine times in ten, but another choice of orbitals often changes a share by 10 to 60% of itself, and typically moves a centre by 0.1 eV, or by 0.3 for an early metal's d and 0.7 for a metal's p."}, "notes": ["Our DFT code projects the states on free atoms' orbitals, made orthogonal by Löwdin's method, and our own script averages over energy, so counts and shares are approximate.", "A shell's centre is the mean energy of the middle 80% of its filled states, over all its element's atoms, and its marks are the means around their 10% and 90% points. Its count includes its share of the bonds, so a formally empty shell has one too.", "Energies are from the Fermi level, and states are counted down to −12 eV, or −17 for Si 3p. A shell may have gaps between its marks, so its centre is a mean and needn't be a level. Weight in a distant band can pull a mark far out, and the centre too.", "Densities of states are of both spins, and are converged to about 5%, except beside narrow peaks and in dips. Those at the Fermi level are averaged over about 0.1 eV, so beside a steep edge they take in its tail.", "The rest of the states lies in shells that aren't named, such as most elements' outer s, or in no orbital, as between the atoms. Most metals' empty p shells aren't projected on, so their neighbours' counts and shares take in part of that weight."], "caution": "The crystal's structure or ground state is in some doubt; see the notes after the results.", "structure": {"cell": {"a": 3.464}, "sites": [["Ni", "3c", 0, 0.5, 0.5], ["Si", "1a", 0, 0, 0]], "relaxed_in": "r²SCAN", "starting_structure": "a calculated one from the Materials Project"}, "values": {"filled_shells": {"Ni 3d": {"electrons_per_atom": 8.9, "centre_eV": -2.19, "lower_mark_eV": -4.4, "upper_mark_eV": -0.7}, "Si 3p": {"electrons_per_atom": 3.0, "centre_eV": -5.14, "lower_mark_eV": -7.7, "upper_mark_eV": -2.4}}, "states_at_the_fermi_level_per_eV_per_atom": 0.51, "mean_states_per_eV_per_atom_in_ranges_from_the_fermi_level": {"−1.5 to 0 eV": 1.79, "−0.3 to 0 eV": 0.92, "0 to 0.3 eV": 0.25, "0 to 1.5 eV": 0.42}, "shares_at_the_fermi_level_percent": {"Ni 3d": 97, "Si 3p": 3, "the rest": 1}, "states_at_the_fermi_level_per_eV_per_atom_of_its_element": {"Ni 3d": 0.65, "Si 3p": 0.053}}, "ground_state": {"method": "r²SCAN", "program": "our DFT code", "energy_above_hull_meV_per_atom": 0, "magnetic_order": "none"}, "notes_on_the_results": {"notes": ["Within 1.5 eV of the Fermi level the density of states, per eV and atom and averaged over about 0.1 eV, is highest (3.41) at −1.25 eV. It stays above half of that from −1.73 to −0.78 eV. Within 1.5 eV of the Fermi level it is lowest (0.20) at +0.20 eV.", "The remaining notes are on the crystal's structure and ground state.", "Learned potentials relaxed some other structures of this formula and put them higher, and DFT didn't calculate them, so one may still be lower."]}, "run_times": {"this_property": ["Our DFT code, r²SCAN single point with density of states (4 atoms, 10×10×10 k-mesh, 19×19×19 k-mesh for the density of states): 6 s on 4 vCPUs (AMD EPYC)."]}}